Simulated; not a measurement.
{"formula": "Ca3EuPt2Si6", "space_group": "P6/mmm", "property": "magnetic ground state among collinear orders", "method": {"name": "r²SCAN", "program": "dft", "known_error": "On compounds whose moments are Eu's in our tests, it told rightly whether a magnet has a net moment or is an antiferromagnet in 40 of 65, gave a net moment to 25 of the 51 antiferromagnets, and gave moments to all 6 that have no magnetic order. Its competing phases and elements may have used any of our builds. Put on one zero, their energies agreed within 0.13 meV per atom in nine of ten, but about one magnetic run in fifty ended in another state."}, "notes": ["The moments are spins alone, and a site's is that within a sphere whose radius is about 0.4 of its atom's shortest bond.", "The values with spin–orbit coupling rest on a further run, with no atom moved and the spins started along c. All the others leave it out.", "r²SCAN puts Eu's filled 4f levels too high, which narrows the gap of a compound of divalent Eu or closes it, and its volume can be 5% too small. It also binds trivalent Eu too weakly, by about 0.6 eV for each Eu atom beyond its usual error, in our test against measurement.", "r²SCAN can choose the wrong magnetic order in a metal."], "caution": "Some of these results are doubtful; see the notes after them.", "values": {"magnetic_order": "antiferromagnetic", "kind_of_order_is_decided_in_this_method": true, "net_moment_μB_per_formula_unit": 0.0, "site_moments_μB": {"Eu": [6.71, -6.71]}, "with_spin_orbit": {"sizes_of_spin_moments_μB": {"Eu": 6.68}}, "without_it_on_the_same_k_points": {"sizes_of_spin_moments_μB": {"Eu": 6.72}}, "list_of_orders": [{"order": "the ground state's order (spins opposed in all of the Eu–Eu pairs at 4.27 Å and none at 8.19 Å)", "energy_meV_per_magnetic_atom": -15.1}, {"order": "spins opposed in all of the Eu–Eu pairs at 4.27 Å and 2/3 at 8.19 Å", "energy_meV_per_magnetic_atom": -8.1}, {"order": "spins opposed in none of the Eu–Eu pairs at 4.27 Å and 2/3 at 8.19 Å", "energy_meV_per_magnetic_atom": -2.5}, {"order": "parallel spins", "energy_meV_per_magnetic_atom": 0}]}, "structure": {"cell": {"a": 8.194, "c": 4.268}, "sites": [["Ca", "3f", 0.5, 0, 0], ["Eu", "1a", 0, 0, 0], ["Pt", "2d", "1/3", "2/3", 0.5], ["Si", "6m", 0.1665, 0.333, 0.5]], "relaxed_in": "r²SCAN", "starting_structure": "a calculated one, made by putting other elements into a structure from the Materials Project or the Crystallography Open Database and relaxing it with the learned potential PET-OMat"}, "ground_state": {"method": "r²SCAN", "program": "dft", "energy_above_hull_meV_per_atom": 0}, "notes_on_the_results": {"notes": ["By their coarse meshes of k-points, the list's energies can be several meV off.", "Spins are opposed in all of the Eu–Eu pairs at 4.27 Å. The spins form alternating (001) layers, 4.3 Å apart.", "This is the lowest state found from four collinear starts. The list's distances and energies, per Eu, are from rougher runs with fewer k-points, on the structure relaxed from parallel spins. With the full k-points, and relaxed only where that promised a gain, this state lies 9.5 meV per Eu below parallel spins. Relaxing this order promised next to no gain, so its structure is the one to which the parallel start relaxed."]}}